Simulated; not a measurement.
{"formula": "Ag2ScAlSe4", "space_group": "Pmn2_1", "property": "Bader charges", "method": {"name": "r²SCAN+rVV10, with Bader's analysis of the density", "program": "our DFT code", "known_error": "In our tests on over 100 crystals, our DFT code's and VASP's mean charges of an element differed by 0.01 e in the median, and by about 0.3 e at most, in perchlorates, where our DFT code's match a calculation with all the electrons."}, "notes": ["A Bader charge is not an oxidation state: in a salt it's usually smaller, and in an alloy it also counts how the atoms share the space.", "Our own script averages the atoms' charges, and gives any maximum of the density on a bond between two like atoms of a non-metal or metalloid to those atoms.", "The remaining notes are on the crystal's structure and ground state.", "r²SCAN+rVV10 puts Cu's and Ag's filled d levels too high, so such a compound's gap is typically 0.6 to 1.1 eV too narrow, and can close."], "structure": {"cell": {"a": 8.208, "b": 7.263, "c": 6.866}, "sites": [["Ag", "4b", 0.2415, 0.1945, 0], ["Sc", "2a", 0, 0.3391, 0.4634], ["Al", "2a", 0, 0.6769, 0.9739], ["Se", "2a", 0, 0.3761, 0.836], ["Se", "2a", 0, 0.6629, 0.3215], ["Se", "4b", 0.2382, 0.8423, 0.876]], "relaxed_in": "r²SCAN+rVV10", "starting_structure": "a calculated one from the Alexandria database"}, "values": {"mean_charges_e": {"Ag": 0.33, "Sc": 1.78, "Al": 2.23, "Se": -1.17}, "mean_basin_volumes_Å3": {"Ag": 23.4, "Sc": 12.6, "Al": 6.2, "Se": 34.8}}, "ground_state": {"method": "r²SCAN+rVV10", "program": "our DFT code", "energy_above_hull_meV_per_atom": 101, "magnetic_order": "none"}, "run_times": {"this_property": ["Our DFT code, r²SCAN+rVV10 single point with Bader charges (16 atoms, 96 k-points): 22 s on 16 vCPUs (AMD EPYC)."]}}